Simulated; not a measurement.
{"formula": "YScAg2Sn2", "space_group": "P3m1", "property": "electric field gradients and quadrupole couplings", "method": {"name": "r²SCAN", "program": "dft", "known_error": "In our tests on 74 crystals, 83 quadrupole couplings of various elements lay typically 10% from the measured ones, and within 25% four times in five, though small ones can be far off."}, "notes": ["The gradients are for atoms at rest. Vzz is the tensor's principal value of largest size. A coupling is the size of eQVzz/h, for the isotope's tabulated quadrupole moment Q (Stone, IAEA, INDC(NDS)-0833, 2021). A site's number counts its element's sites in the structure's order.", "Spin–orbit coupling is left out, which can move the gradients at and beside Sn. In our tests it moved some heavy elements' by next to nothing, and Bi's in Bi₂Se₃ by over half."], "values": {"sites": {"Y": {"Vzz_1e21_V_per_m2": -1.71, "asymmetry": 0.0}, "Sc": {"Vzz_1e21_V_per_m2": -0.99, "asymmetry": 0.0, "Vzz_axis": "along c", "isotope": "45Sc", "quadrupole_coupling_size_MHz": 5.26, "highest_NQR_line_MHz": 1.13}, "Ag1": {"Vzz_1e21_V_per_m2": 0.15, "asymmetry": 0.0}, "Ag2": {"Vzz_1e21_V_per_m2": 2.53, "asymmetry": 0.0}, "Sn1": {"Vzz_1e21_V_per_m2": 3.94, "asymmetry": 0.0}, "Sn2": {"Vzz_1e21_V_per_m2": 8.11, "asymmetry": 0.0}}}, "structure": {"cell": {"a": 4.644, "c": 7.275}, "sites": [["Y", "1a", 0, 0, 0], ["Sc", "1a", 0, 0, 0.4987], ["Ag", "1b", "1/3", "2/3", 0.3241], ["Ag", "1c", "2/3", "1/3", 0.8088], ["Sn", "1b", "1/3", "2/3", 0.7123], ["Sn", "1c", "2/3", "1/3", 0.2271]], "relaxed_in": "r²SCAN", "starting_structure": "a calculated one from the Open Quantum Materials Database"}, "ground_state": {"method": "r²SCAN", "program": "dft", "energy_above_hull_meV_per_atom": 4, "magnetic_order": "none"}, "notes_on_the_results": {"notes": ["At Y, Ag1, Ag2, Sn1 and Sn2, a coarser mesh of k-points may change the gradient by up to a quarter, or by 0.04 × 10²¹ V/m² where it is small."]}, "run_times": {"this_property": ["r²SCAN single point with electric field gradients (6 atoms, 3,300 k-points): 17 s on 16 vCPUs (AMD EPYC).", "r²SCAN single point with electric field gradients (6 atoms, 1,728 k-points): 34 s on 4 vCPUs (AMD EPYC).", "Together these used 6.8 vCPU-minutes."]}}